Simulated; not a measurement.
{"formula": "MgZnTe2", "space_group": "Pna2_1", "property": "lattice thermal conductivity", "of": {"temperature_K": 300}, "method": {"name": "the phonons' Boltzmann equation with three-phonon, four-phonon and isotope scattering, and wave-like tunnelling between branches, on forces from r²SCAN+rVV10", "program": "The DFT code, phono3py 4.13 and FourPhonon 1.3, with our own scripts for the force constants", "known_error": "In our test of r²SCAN near 300 K on 44 crystals that are bonded in three dimensions, it lay typically 13% above single crystals' measured values and 50% above polycrystals', and one in ten was off by a factor of 2."}, "notes": ["Mg and Zn are ordered here on sites with like surroundings, over which a real sample may mix them at random. The conductivity is the ordered model's. Scattering by disorder is left out, so the disordered alloy's may be several times lower, above all where it mixes unlike masses.", "The conductivity is a mean over directions, for the perfect lattice as it is at 0 K, whether or not that survives to this temperature.", "The force constants were fitted to the forces in 86 randomly displaced supercells, with Born charges found by perturbation theory with r²SCAN.", "The strongest bonds set the cubic forces' share, which says little of a loosely held atom.", "The carriers' medians are weighted by the heat that each mode carries, and that of the free path needn't be the product of the other two. These medians follow whichever modes still carry the heat, so more scattering can raise them.", "Branches are counted from the lowest at each wavevector.", "The phonons' mesh has 441 wavevectors, and a listed mode's share of the heat is that of all its equivalent wavevectors together. The modes nearest Γ also stand for the longer waves that the mesh misses, so their shares, and those of the lowest frequencies, depend on the mesh. The four-phonon rates are sampled at random, so the lifetime and share of a mode that is scattered mostly that way can be far off.", "Tunnelling between branches is in the conductivity, and is left out of the shares of the heat and of the medians.", "The grains' walls are taken to scatter every phonon. The values by axis within one grain include tunnelling.", "An element's sites are numbered in the order in which the structure lists them.", "Wavevectors q are in the reciprocal axes of the conventional cell.", "The values leave out spin–orbit coupling.", "The remaining notes are on the crystal's structure and ground state.", "The gap in r²SCAN+rVV10 is typically 20 to 30% too narrow, by our tests.", "With spin–orbit coupling a gap in r²SCAN+rVV10 is usually too narrow, so it needn't be nearer the real one than the gap without."], "structure": {"cell": {"a": 7.643, "b": 8.867, "c": 7.255}, "sites": [["Mg", "4a", 0.0863, 0.1233, 0], ["Zn", "4a", 0.0795, 0.6258, 0.0014], ["Te", "4a", 0.0734, 0.6169, 0.3659], ["Te", "4a", 0.0925, 0.1337, 0.3842]], "relaxed_in": "r²SCAN+rVV10", "starting_structure": "a calculated one from the Alexandria database"}, "values": {"conductivity_W_per_m_K": 9.7, "conductivity_by_axis_W_per_m_K": {"a": 9.1, "b": 9.3, "c": 11}, "isotopically_pure_conductivity_W_per_m_K": 10, "conductivity_in_100_nm_grains_W_per_m_K": 3.6, "conductivity_by_axis_within_one_100_nm_grain_W_per_m_K": {"a": 3.5, "b": 3.5, "c": 3.7}, "frequency_below_which_heat_is_carried_in_100_nm_grains_cm-1": {"50%": 42, "90%": 88}, "percent_of_heat_by_the_lowest_three_branches_in_100_nm_grains": 49, "lattice_thermal_diffusivity_mm2_per_s": 7.6, "isochoric_heat_capacity_MJ_per_m3_K": 1.28, "heat_carriers": {"median_free_path_nm": 290, "median_speed_km_per_s": 1.8, "median_lifetime_ps": 140, "percent_of_heat_capacity_that_carries_half_the_heat": 0.75}, "frequency_below_which_heat_is_carried_cm-1": {"50%": 29, "90%": 66}, "percent_of_heat_by_frequency_cm-1": {"0 to 20": 20, "20 to 30": 33, "30 to 40": 22, "40 to 50": 8, "50 to 60": 4, "60 to 70": 4, "70 to 80": 2, "80 to 90": 3, "over 90": 3}, "percent_of_heat_by_branch": {"1": 24, "2": 29, "3": 24, "4": 2, "5": 2, "6": 2, "7 to 48": 17}, "modes_that_carry_the_most_heat": [{"branch": 3, "at": "q = (0, 0, 1/9)", "equivalent_wavevectors": 2, "frequency_cm-1": 21, "speed_km_per_s": 4.1, "lifetime_ps": 360, "percent_of_heat": 3.9}, {"branch": 3, "at": "q = (1/7, 1/7, 1/9)", "equivalent_wavevectors": 8, "frequency_cm-1": 36, "speed_km_per_s": 3.4, "lifetime_ps": 140, "percent_of_heat": 3.6}, {"branch": 3, "at": "q = (0, 1/7, 1/9)", "equivalent_wavevectors": 4, "frequency_cm-1": 27, "speed_km_per_s": 3.6, "lifetime_ps": 220, "percent_of_heat": 3.3}, {"branch": 3, "at": "q = (0, 1/7, 0)", "equivalent_wavevectors": 2, "frequency_cm-1": 20, "speed_km_per_s": 3.7, "lifetime_ps": 300, "percent_of_heat": 2.8}, {"branch": 3, "at": "q = (1/7, 0, 0)", "equivalent_wavevectors": 2, "frequency_cm-1": 23, "speed_km_per_s": 3.7, "lifetime_ps": 240, "percent_of_heat": 2.8}, {"branch": 2, "at": "q = (1/7, 1/7, 1/9)", "equivalent_wavevectors": 8, "frequency_cm-1": 19, "speed_km_per_s": 2.0, "lifetime_ps": 280, "percent_of_heat": 2.6}, {"branch": 2, "at": "q = (0, 1/7, 1/9)", "equivalent_wavevectors": 4, "frequency_cm-1": 16, "speed_km_per_s": 2.1, "lifetime_ps": 450, "percent_of_heat": 2.5}, {"branch": 3, "at": "q = (1/7, 1/7, 0)", "equivalent_wavevectors": 4, "frequency_cm-1": 31, "speed_km_per_s": 3.5, "lifetime_ps": 150, "percent_of_heat": 2.4}], "heat_capacity_weighted_anharmonic_linewidth_percent_of_frequency": 1.0, "cubic_forces_at_classical_thermal_displacements_percent_of_harmonic": 23, "four_phonon_percent_of_heat_carrying_phonons_scattering": 19, "tunnelling_percent_of_conductivity": 1}, "ground_state": {"method": "r²SCAN+rVV10", "program": "dft", "energy_above_hull_meV_per_atom": 17, "magnetic_order": "none"}, "notes_on_the_results": {"notes": ["The conductivity would be 26% higher without four-phonon scattering, and unchanged in the relaxation-time approximation.", "Our own correction for the longest sound waves, which phono3py's mesh samples poorly, gives 14% of the conductivity.", "By the fitted force constants, the lowest optical mode at Γ is 39 cm⁻¹, moving the atoms mostly along b, with 73% of its kinetic energy on Te (40% on Te2 and 33% on Te1) and 19% on Zn; and the lowest mode of the waves that double the cell, at q = (0, 0, 1/2), is 32 cm⁻¹, moving the atoms mostly along a, with 73% of its kinetic energy on Te (37% on Te2 and 36% on Te1) and 20% on Zn. Under 40 cm⁻¹ the fit can be off by tens of cm⁻¹, and can hide a weak instability. A mode can be low because its atoms are heavy, so these shares needn't show which atom is held most loosely.", "A separate calculation of its harmonic spectrum, by frozen waves, found no imaginary mode at its own wavevectors."]}, "run_times": {"this_property": ["Drawing of randomly displaced supercells: 2 s on 4 vCPUs (Intel Xeon).", "r²SCAN+rVV10 single point, 90 runs: from 7 s (48 atoms, 4 k-points) to 93 s (80 atoms, 6 k-points) on 16 vCPUs, summing to 35 min.", "r²SCAN DFPT permittivity and Born charges with their ground state (16 atoms, 36 k-points, further k-points of its own for the field's response): 2.6 min on 16 vCPUs (Intel Xeon).", "phono3py and FourPhonon, phonon Boltzmann transport with three-phonon scattering and randomly sampled four-phonon processes, after a fit of force constants to given forces (16 atoms, 441 three-phonon q-points): 3.8 min on 16 vCPUs (AMD EPYC).", "Together these used 11 vCPU-hours."]}}